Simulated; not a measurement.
{"material": "amorphous Si₅₃Al₄₀Ba₇ oxynitride with 10% N", "family": "silicate glasses and oxynitrides", "design": {"base": "Si", "second": "Ba", "second_percent": 7, "third": "Al", "third_percent": 40, "fourth": null, "fourth_percent": 0, "nitrogen": 10}, "nominal_atomic_percent": {"Al": 15.11, "Ba": 2.64, "N": 6.22, "O": 56.01, "Si": 20.02}, "method": "One cell of this glass, which learned potentials quenched from the melt and DFT then relaxed. One cell's values scatter about the glass's. Springs kept the hot anions from pairing. So fast a quench leaves more disorder than a real glass has, and the composition may really crystallise or unmix. VASP then calculated the cells in r²SCAN+rVV10 at one k-point, without spin. A cell counts as relaxed if no force is over 0.15 eV/Å. A learned potential proposes how the ions follow a strain or a field, and directions in which it slides are pinned. That can leave one cell's modulus a fifth too high. The moduli are Voigt's averages, an upper bound. Neighbours are counted within 1.32 times the cation's usual distance to its three nearest anions, and their means are over the cations. The mean bond length averages each kind of bond's median. The formation energy is from the elements' crystals and molecules, whose runs had their own cutoff and k-meshes, with no correction. The electrons' responses are plain r²SCAN's. The spectrum is of independent electrons on a finer mesh, with the empty bands raised by HSE06's shift. Tauc's line is fitted where α is 30,000 to 200,000 per cm, and no gap is given where it ends well below the cells' lowest transitions. The index is at 633 nm, from ε∞ in a finite field, with that spectrum's dispersion.", "check_against_measurements": {"summary": "Against measurements on dense films and bulk glasses of oxides and oxynitrides, this method's mean error, and its root-mean-square error in a change, were: density 1% low and 5% (45 cases); Young's modulus 18% low and 21% (29 cases); index 1% high and 3% (34 cases); dielectric constant κ 3% low and 37% (76 cases); Tauc gap 13% low and 23% (31 cases, and 1 with no value). Over amorphous materials of all sorts, they were 1% high and 2% for 50 bond lengths, and 1% high and 13% for 53 coordination numbers. No formation energy or thermal conductivity was compared.", "properties": {"density": {"bar": "met", "least_change_taken_as_resolved": "12%"}, "Young's modulus": {"bar": "missed, with an error in a change of 21% (23% among films), against a bar of 11% and 64% for predicting no change", "least_change_taken_as_resolved": "26%"}, "refractive index": {"bar": "missed, with an error in a change of 4.1% among films, against a bar of 3.5% and 19% for predicting no change", "least_change_taken_as_resolved": "7%"}, "dielectric constant κ": {"bar": "missed, with an error in a change of 37% (45% among films), against a bar of 15% and 90% for predicting no change", "least_change_taken_as_resolved": "57%"}, "Tauc gap": {"bar": "missed, with an error in a change of 23%, against a bar of 9% and 39% for predicting no change", "least_change_taken_as_resolved": "26%"}, "mean bond length": {"bar": "missed, with an error in a change of 2.7% among films, against a bar of 2% and 22% for predicting no change", "least_change_taken_as_resolved": "4%"}, "mean coordination number": {"bar": "missed, with an error in a change of 13% (15% among films), against a bar of 10% and 69% for predicting no change", "least_change_taken_as_resolved": "17%"}}}, "atoms_in_the_cell": {"Al": 16, "Ba": 3, "N": 6, "O": 58, "Si": 20}, "density_g_per_cm3": 2.815, "youngs_modulus_gpa": 79.942, "mean_coordination": 4.41, "mean_bond_length_angstrom": 1.879, "formation_energy_ev_per_atom": -2.872, "static_dielectric_constant": 6.605, "refractive_index": 1.59, "tauc_gap_ev": 6.193, "bulk_modulus_gpa": 55.48, "shear_modulus_gpa": 31.727, "electronic_dielectric_constant": 2.492, "hse06_gap_between_levels_at_gamma_ev": 5.263, "failures": [], "structure_from_the_learned_potential": {"cubic_cell_side_angstrom": 11.3, "positions_angstrom": {"Al": [[11.079, 4.487, 0.142], [8.447, 6.538, 7.168], [9.991, 9.424, 1.683], [6.991, 9.197, 8.698], [9.491, 9.019, 7.953], [10.462, 0.594, 3.545], [7.767, 4.963, 4.994], [3.174, 0.852, 0.173], [0.676, 4.467, 2.656], [9.649, 1.932, 9.173], [2.062, 0.311, 8.673], [5.041, 3.223, 10.201], [5.078, 1.889, 5.995], [4.191, 5.723, 0.966], [4.655, 7.866, 7.187], [3.922, 5.438, 9.122]], "Ba": [[8.469, 8.96, 4.728], [1.512, 3.122, 6.313], [6.562, 0.354, 2.066]], "N": [[8.885, 6.409, 5.372], [6.551, 10.934, 8.906], [10.948, 9.822, 0.155], [0.075, 5.852, 3.671], [9.344, 4.081, 4.354], [1.058, 10.735, 7.368]], "O": [[3.413, 7.008, 9.619], [5.778, 7.091, 3.479], [4.818, 0.811, 4.555], [0.941, 8.24, 6.035], [9.938, 10.283, 3.18], [3.001, 1.33, 1.796], [7.926, 8.289, 7.442], [2.644, 4.282, 8.712], [2.194, 1.044, 4.301], [3.648, 7.342, 1.0], [10.913, 0.708, 5.251], [5.399, 4.332, 8.717], [6.529, 1.359, 6.719], [1.532, 8.904, 9.814], [2.9, 10.138, 5.449], [2.379, 9.664, 0.961], [10.233, 7.522, 7.544], [8.532, 10.099, 0.779], [0.432, 1.047, 2.449], [4.749, 0.088, 11.149], [4.032, 5.187, 2.656], [9.125, 1.677, 3.07], [8.83, 9.394, 9.532], [2.944, 8.609, 7.568], [6.419, 4.612, 3.977], [10.539, 1.488, 7.711], [9.907, 3.489, 10.033], [5.45, 1.748, 9.157], [9.613, 0.564, 10.229], [1.283, 6.759, 8.195], [8.01, 2.173, 8.7], [8.76, 5.478, 8.476], [0.01, 5.557, 6.204], [1.71, 3.258, 3.239], [3.457, 1.281, 6.526], [4.249, 4.818, 10.802], [4.884, 3.616, 6.177], [1.166, 3.611, 10.897], [10.186, 7.736, 2.091], [3.844, 8.916, 3.111], [9.715, 10.339, 6.892], [1.489, 7.89, 2.532], [5.574, 8.285, 8.562], [5.016, 8.359, 5.573], [1.803, 0.079, 10.534], [6.928, 5.295, 6.6], [6.325, 9.638, 3.601], [8.002, 3.694, 1.905], [7.665, 4.824, 10.75], [0.777, 5.668, 1.295], [3.706, 11.038, 8.765], [1.602, 1.997, 8.71], [6.109, 5.461, 1.434], [6.061, 2.974, 0.323], [3.41, 2.376, 10.505], [4.44, 6.056, 7.299], [10.559, 3.702, 1.83], [10.117, 5.792, 10.802]], "Si": [[6.834, 1.227, 8.278], [2.13, 3.135, 9.733], [1.838, 1.672, 2.846], [5.202, 8.558, 3.968], [9.069, 4.941, 9.928], [10.865, 0.205, 6.784], [5.548, 5.558, 3.053], [10.229, 5.511, 4.837], [3.363, 0.375, 5.156], [9.272, 3.266, 2.831], [2.887, 8.409, 1.904], [0.325, 6.989, 6.929], [0.228, 6.898, 2.352], [9.47, 10.383, 10.762], [5.04, 0.12, 9.543], [5.475, 4.76, 7.125], [2.276, 7.813, 8.928], [1.261, 9.901, 11.088], [1.894, 9.498, 6.54], [6.999, 4.207, 0.766]]}}, "structure_relaxed_by_dft": {"cubic_cell_side_angstrom": 11.255, "positions_angstrom": {"Al": [[11.041, 4.472, 0.136], [8.417, 6.513, 7.124], [9.9, 9.359, 1.7], [6.981, 9.15, 8.722], [9.461, 8.975, 7.955], [10.399, 0.563, 3.519], [7.752, 4.945, 4.959], [3.169, 0.833, 0.169], [0.708, 4.461, 2.638], [9.628, 1.942, 9.13], [2.057, 0.312, 8.635], [5.028, 3.199, 10.14], [5.081, 1.888, 5.954], [4.145, 5.675, 0.972], [4.656, 7.868, 7.183], [3.916, 5.428, 9.094]], "Ba": [[8.327, 9.013, 4.797], [1.473, 3.093, 6.258], [6.512, 0.438, 2.056]], "N": [[8.856, 6.409, 5.327], [6.549, 10.895, 8.868], [10.898, 9.781, 0.2], [0.105, 5.844, 3.651], [9.32, 4.075, 4.319], [1.049, 10.692, 7.331]], "O": [[3.403, 6.985, 9.619], [5.694, 7.018, 3.513], [4.821, 0.809, 4.509], [0.965, 8.191, 5.99], [9.863, 10.2, 3.21], [3.001, 1.323, 1.79], [7.891, 8.243, 7.449], [2.652, 4.268, 8.663], [2.179, 1.003, 4.286], [3.611, 7.294, 1.034], [10.852, 0.696, 5.219], [5.399, 4.331, 8.686], [6.542, 1.329, 6.652], [1.498, 8.874, 9.78], [2.92, 10.082, 5.435], [2.41, 9.66, 0.946], [10.21, 7.501, 7.508], [8.478, 10.092, 0.793], [0.424, 1.0, 2.425], [4.75, 0.092, 11.097], [3.982, 5.101, 2.653], [9.08, 1.659, 3.042], [8.787, 9.344, 9.533], [2.941, 8.576, 7.554], [6.396, 4.542, 3.966], [10.512, 1.523, 7.659], [9.876, 3.484, 10.011], [5.426, 1.746, 9.075], [9.612, 0.56, 10.164], [1.29, 6.722, 8.17], [7.99, 2.184, 8.659], [8.759, 5.437, 8.41], [0.012, 5.523, 6.176], [1.692, 3.22, 3.246], [3.467, 1.277, 6.495], [4.23, 4.777, 10.764], [4.875, 3.611, 6.147], [1.175, 3.596, 10.857], [10.075, 7.66, 2.059], [3.772, 8.856, 3.153], [9.654, 10.319, 6.917], [1.409, 7.927, 2.476], [5.546, 8.264, 8.587], [5.063, 8.378, 5.58], [1.781, 0.093, 10.487], [6.914, 5.3, 6.565], [6.27, 9.585, 3.508], [7.986, 3.686, 1.876], [7.626, 4.848, 10.695], [0.788, 5.656, 1.27], [3.69, 10.973, 8.72], [1.596, 1.99, 8.659], [6.056, 5.423, 1.439], [6.062, 2.945, 0.296], [3.407, 2.347, 10.447], [4.431, 6.058, 7.277], [10.54, 3.688, 1.816], [10.083, 5.79, 10.759]], "Si": [[6.827, 1.221, 8.225], [2.131, 3.122, 9.684], [1.824, 1.638, 2.835], [5.162, 8.516, 3.954], [9.039, 4.937, 9.881], [10.815, 0.212, 6.759], [5.496, 5.487, 3.064], [10.199, 5.505, 4.798], [3.371, 0.364, 5.129], [9.249, 3.253, 2.808], [2.849, 8.388, 1.906], [0.339, 6.951, 6.896], [0.195, 6.875, 2.319], [9.439, 10.354, 10.745], [5.031, 0.113, 9.486], [5.465, 4.759, 7.094], [2.268, 7.785, 8.913], [1.248, 9.875, 11.061], [1.897, 9.456, 6.515], [6.973, 4.2, 0.751]]}}, "run_times": ["melt and quench on the learned potential PET-MAD-S 1.6 (with VASP's single points, to correct its pressure), 6 runs (96 to 103 atoms): 6,556 to 7,906 s each on 4 vCPUs (AMD EPYC).", "r²SCAN+rVV10 relaxation in VASP, 6 runs (96 to 103 atoms): 332 to 1,507 s each on 16 vCPUs (AMD EPYC).", "r²SCAN response to a field in VASP, 4 runs (98 to 103 atoms): 1,037 to 2,623 s each on 16 vCPUs (AMD EPYC, Intel Xeon).", "r²SCAN+rVV10 force constants in VASP, 4 runs (98 to 103 atoms): 447 to 1,195 s each on 16 vCPUs (AMD EPYC, Intel Xeon).", "r²SCAN+rVV10 elastic constants in VASP, 6 runs (96 to 103 atoms): 659 to 1,366 s each on 16 vCPUs (AMD EPYC, Intel Xeon).", "HSE06 levels in VASP, 4 runs (98 to 103 atoms): 109 to 432 s each on 16 vCPUs (AMD EPYC).", "r²SCAN optical spectrum in VASP, 4 runs (98 to 103 atoms): 516 to 1,350 s each on 16 vCPUs (AMD EPYC)."]}